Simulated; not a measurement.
{"formula": "CaGe2O5", "space_group": "C2/c", "property": "Seebeck coefficient against doping and temperature", "of": {"carriers": "electrons"}, "method": {"name": "Boltzmann equation at a constant relaxation time, on r²SCAN's bands with spin–orbit coupling", "program": "The DFT code and BoltzTraP2 26.3.1"}, "notes": ["BoltzTraP2 interpolated the bands from 242 k-points that symmetry leaves distinct, and misses further points near the edges by about 1 meV.", "Each mass is that of one parabolic band with as many electrons and the same conductivity or Seebeck coefficient.", "The values without an axis are for grains of all orientations side by side. In so low a symmetry the axes are the conductivity's principal ones, which are found anew at each doping and temperature.", "While one sign of carrier conducts, the coefficient depends on how the relaxation time changes with energy, and not on its length. The second set of values has scattering in proportion to the density of states, which in doped crystals missed measurements by more, nearly always falling short, and sometimes had the wrong sign.", "The highest power factor is sought among the dopings of 10¹⁷ to 10²¹ per cm³ that give the coefficient the carriers' own sign, and leave the Fermi level within 0.5 eV of the gap.", "Doping only moves the Fermi level in the static crystal's bands, which is crude at 10²¹ per cm³. Phonon drag and polarons are left out, and whether the crystal can be so doped or so heated isn't calculated.", "The remaining notes are on the crystal's structure and ground state.", "A measured crystal that otherwise matches it is reported with a distortion to a lower symmetry, which the calculated one lacks.", "The gap in r²SCAN is typically 20 to 30% too narrow, by our tests."], "caution": "Some of these results are doubtful; see the notes after them.", "values": {"net_doping_per_cm3": [1e+18, 1e+19, 1e+20, 1e+21], "seebeck_coefficient_microvolt_per_K": {"300 K": [-361, -175, -51, null], "600 K": [-452, -258, -96, null], "900 K": [-506, -310, -134, null]}, "seebeck_coefficient_with_scattering_by_density_of_states_microvolt_per_K": {"300 K": [-312, -134, -30, null], "600 K": [-402, -211, -62, null], "900 K": [-454, -259, -91, null]}, "seebeck_coefficient_by_axis_microvolt_per_K": {"best conducting": {"300 K": [-361, -175, -51, null], "600 K": [-452, -258, -97, null], "900 K": [-506, -310, -134, null]}, "second": {"300 K": [-361, -175, -51, null], "600 K": [-452, -258, -96, null], "900 K": [-506, -310, -134, null]}, "third": {"300 K": [-361, -175, -50, null], "600 K": [-451, -258, -96, null], "900 K": [-505, -309, -133, null]}}, "conductivity_over_relaxation_time_1e18_per_ohm_m_s": {"300 K": [0.077, 0.76, 7.1, null], "600 K": [0.075, 0.74, 7.0, null], "900 K": [0.072, 0.72, 6.8, null]}, "conductivity_over_relaxation_time_by_axis_1e18_per_ohm_m_s": {"best conducting": {"300 K": [0.08, 0.79, 7.4, null], "600 K": [0.077, 0.77, 7.3, null], "900 K": [0.075, 0.74, 7.1, null]}, "second": {"300 K": [0.079, 0.78, 7.2, null], "600 K": [0.076, 0.75, 7.1, null], "900 K": [0.073, 0.73, 6.9, null]}, "third": {"300 K": [0.073, 0.72, 6.7, null], "600 K": [0.07, 0.7, 6.5, null], "900 K": [0.068, 0.67, 6.4, null]}}, "fermi_level_above_the_conduction_band_bottom_eV": {"300 K": [-0.04, 0.03, 0.21, null], "600 K": [-0.14, -0.01, 0.2, null], "900 K": [-0.26, -0.08, 0.18, null]}, "conductivity_mass_in_electron_masses": {"300 K": [0.36, 0.37, 0.4, null], "600 K": [0.38, 0.38, 0.4, null], "900 K": [0.39, 0.39, 0.41, null]}, "seebeck_mass_in_electron_masses": {"300 K": [0.36, 0.36, 0.37, null], "600 K": [0.36, 0.36, 0.37, null], "900 K": [0.37, 0.37, 0.37, null]}, "highest_power_factor_over_relaxation_time_1e10_W_per_m_K2_s": {"300 K": 2.5, "600 K": 6.8, "900 K": 12}, "doping_at_that_power_factor_per_cm3": {"300 K": 2e+19, "600 K": 5e+19, "900 K": 1e+20}, "seebeck_coefficient_at_that_power_factor_microvolt_per_K": {"300 K": -130, "600 K": -135, "900 K": -134}, "gap_of_these_bands_eV": 3.47}, "structure": {"cell": {"a": 6.558, "b": 8.786, "c": 6.887, "beta": 113.21}, "sites": [["Ca", "4e", 0, 0.3291, 0.25], ["Ge", "4a", 0, 0, 0], ["Ge", "4e", 0, 0.685, 0.25], ["O", "4e", 0, 0.0689, 0.25], ["O", "8f", 0.1055, 0.202, 0.6017], ["O", "8f", 0.1934, 0.44, 0.9267]], "relaxed_in": "r²SCAN", "starting_structure": "a calculated one from the Materials Project"}, "ground_state": {"method": "r²SCAN", "program": "dft", "energy_above_hull_meV_per_atom": 0, "magnetic_order": "none"}, "notes_on_the_results": {"notes": ["The bands have a gap of 3.47 eV, against a gap of 3.47 eV without spin–orbit coupling.", "Within 0.3 eV of their bottom, the conduction bands have minima at Γ (one valley).", "A null Seebeck coefficient at one doping is where the Fermi level would lie over 0.5 eV beyond the gap, which wasn't calculated."], "on_the_method": {"known_error": "In our only tests with gaps over 1 eV in r²SCAN, on three oxides and TiCoSb, whose gaps reach 2.2 eV, it fell short of all 14 measured coefficients, typically by a third."}}, "run_times": {"this_property": ["r²SCAN+SOC single point with band energies, 3 runs (16 atoms, 48 k-points): from 17 s (bands at 40 k-points) to 49 s (bands at 162 k-points) on 16 vCPUs (AMD EPYC), summing to 88 s.", "BoltzTraP2, band interpolation and Boltzmann transport (16 atoms, 8 bands, 242 irreducible k-points): 6 s on 4 vCPUs (AMD EPYC).", "BoltzTraP2, band interpolation and search for valleys (16 atoms, 8 bands, 242 irreducible k-points): 3 s on 4 vCPUs (AMD EPYC).", "Together these used 24 vCPU-minutes."]}}